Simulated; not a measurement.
{"formula": "LiInAs2O7", "space_group": "C2", "property": "band gap", "method": {"name": "HSE06, without phonons or spin–orbit coupling, but for the values that name the coupling", "program": "dft", "known_error": "In our tests on crystals other than halides to which it gave 4 to 6 eV, HSE06 missed 14 measured band gaps by 0.4 eV on average, nearly always too narrow, and 28 edges of absorption by as much, either way."}, "notes": ["Coordinates of k are in the reciprocal axes of the conventional cell."], "structure": {"cell": {"a": 6.821, "b": 8.671, "c": 4.849, "beta": 103.64}, "sites": [["Li", "2a", 0, 0, 0], ["In", "2a", 0, 0.6217, 0], ["As", "4c", 0.2196, 0.2922, 0.4081], ["O", "2b", 0, 0.2329, 0.5], ["O", "4c", 0.112, 0.8101, 0.2799], ["O", "4c", 0.1986, 0.4599, 0.2387], ["O", "4c", 0.2463, 0.1422, 0.2008]], "relaxed_in": "r²SCAN", "starting_structure": "a calculated one from the Alexandria database"}, "values": {"band_gap_eV": 4.77, "gap_type": "indirect", "valence_top_at": "zone-boundary point k = (0, 0, 0.5)", "conduction_bottom_at": "Γ", "least_direct_gap_eV": 4.89, "least_direct_gap_at": "Γ", "band_gap_with_spin_orbit_eV": 4.77}, "ground_state": {"method": "r²SCAN", "program": "dft", "energy_above_hull_meV_per_atom": 5, "band_gap_eV": 3.55, "magnetic_order": "none"}, "notes_on_the_results": {"notes": ["Spin–orbit coupling doesn't change the gap in r²SCAN on this structure, and so is taken not to change HSE06's."]}, "run_times": {"this_property": ["HSE06 single point with band energies (11 atoms, 48 k-points, bands at 5 k-points): 18 s on 16 vCPUs (Intel Xeon).", "r²SCAN+SOC single point with band energies (11 atoms, 75 k-points, with a search for the band edges over many further k-points): 26 s on 16 vCPUs (Intel Xeon).", "Together these used 12 vCPU-minutes.", "Of these, the runs added for a study of the band edges with spin–orbit coupling (methods run: r²SCAN+SOC) used 6.9 vCPU-minutes.", "A calculation may also rest on runs that weren't added for it."]}}